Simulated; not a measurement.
{"formula": "CaIn", "space_group": "Pm-3m", "property": "phonon spectrum", "method": {"name": "harmonic phonons by finite displacements in r²SCAN", "program": "The DFT code for the forces and phonopy 4.13 for the interpolation, with our own scripts for the force constants and sums", "known_error": "In our tests on crystals that r²SCAN makes metals without moments, the entropy at 298 K was typically 2% from the measured one and at worst 13% too low (13 crystals), the highest optical frequency at Γ, without any longitudinal shift, typically 4% and at worst 14% (14), and the zone's boundary wasn't tested."}, "notes": ["The force constants are from frozen waves at 6 distinct wavevectors, on a superlattice that is at least 13 Å across. The softest waves were calculated again with more k-points.", "The electrons are smeared by 0.15 eV, which weakens any anomaly that comes from the Fermi surface.", "The sums over the modes are given whether or not the crystal survives to each temperature, and leave out anharmonicity, thermal expansion and the electrons' part.", "The k-points can move a metal's low modes far: in our tests a denser mesh raised one by half in one metal, and made a large imaginary one real in another.", "An instability that the Fermi surface causes between the calculated wavevectors could be missed, as could a weak one to a uniform strain.", "The Debye temperature is that of a Debye spectrum with the same mean frequency, and can lie far from the usual one, which rests on the sound waves.", "The dispersion's lines are in the reciprocal axes of the conventional cell, and run from Γ up to the wave that doubles the primitive cell. A point with * is interpolated, which is least sure for the lowest branches, and can make a real mode imaginary.", "The remaining notes are on the crystal's structure and ground state.", "A real form can lie above another if it is made at high pressure or temperature. DFT can also misrank two forms, as r²SCAN puts rutile above anatase, and hcp Co above bcc."], "caution": "The crystal's structure or ground state is in some doubt; see the notes after the results.", "values": {"has_imaginary_modes": false, "highest_frequency_cm-1": 193, "optical_frequencies_at_gamma_cm-1": [156, 156, 156], "frequencies_at_zone_boundary_cm-1": {"M": [25, 25, 87, 126, 193, 193], "X": [69, 84, 84, 141, 141, 175], "R": [69, 69, 69, 174, 174, 174]}, "dispersion_cm-1": {"(ζ, 0, 0)": {"ζ = 0": [0, 0, 0, 156, 156, 156], "ζ = 1/8*": [31, 31, 34, 154, 154, 159], "ζ = 1/4*": [57, 57, 59, 149, 149, 166], "ζ = 3/8*": [68, 77, 77, 144, 144, 172], "ζ = 1/2": [69, 84, 84, 141, 141, 175]}, "(ζ, ζ, 0)": {"ζ = 0": [0, 0, 0, 156, 156, 156], "ζ = 1/8*": [22, 42, 59, 152, 153, 162], "ζ = 1/4": [33, 73, 83, 143, 159, 176], "ζ = 3/8*": [31, 56, 86, 131, 182, 188], "ζ = 1/2": [25, 25, 87, 126, 193, 193]}, "(ζ, ζ, ζ)": {"ζ = 0": [0, 0, 0, 156, 156, 156], "ζ = 1/8*": [38, 38, 72, 147, 160, 160], "ζ = 1/4*": [64, 64, 78, 159, 169, 169], "ζ = 3/8*": [63, 72, 72, 174, 174, 174], "ζ = 1/2": [69, 69, 69, 174, 174, 174]}}, "density_of_states": {"bin_width_cm-1": 10, "percent_of_modes": [0, 0, 1, 6, 7, 5, 7, 8, 14, 0, 0, 0, 0, 3, 9, 8, 7, 11, 10, 1]}, "mean_frequency_cm-1": 114, "mean_frequency_by_element_cm-1": {"Ca": 154, "In": 74}, "debye_temperature_of_the_mean_frequency_K": 219, "widest_gap_cm-1": 36, "branch_groups": [{"branches": 3, "range_cm-1": [0, 90], "kinetic_energy_percent": {"In": 91}}, {"branches": 3, "range_cm-1": [126, 193], "kinetic_energy_percent": {"Ca": 91}}], "zero_point_energy_meV_per_atom": 21.2, "vibrational_free_energy_meV_per_atom": {"50 K": 20, "100 K": 13, "200 K": -16, "298 K": -56, "600 K": -222, "1000 K": -503}, "vibrational_entropy_J_per_K_mol_atoms": {"50 K": 8.0, "100 K": 19.1, "200 K": 34.2, "298 K": 43.7, "600 K": 60.9, "1000 K": 73.5}, "isochoric_heat_capacity_J_per_K_mol_atoms": {"50 K": 12.0, "100 K": 19.6, "200 K": 23.3, "298 K": 24.2, "600 K": 24.8, "1000 K": 24.9}, "isochoric_specific_heat_at_298_K_J_per_g_K": 0.312, "mean_on_site_force_constant_N_per_m": {"Ca": 59, "In": 45}, "rms_displacement_along_one_axis_at_298_K_Å": {"Ca": 0.123, "In": 0.141}, "rms_displacement_along_one_axis_at_0_K_Å": {"Ca": 0.056, "In": 0.049}}, "structure": {"cell": {"a": 3.839}, "sites": [["Ca", "1a", 0, 0, 0], ["In", "1b", 0.5, 0.5, 0.5]], "relaxed_in": "r²SCAN", "starting_structure": "a calculated one from the Materials Project"}, "ground_state": {"method": "r²SCAN", "program": "dft", "energy_above_hull_meV_per_atom": 7, "magnetic_order": "none"}, "notes_on_the_results": {"notes": ["The zone's boundary is listed only where a wave doubles the cell. The softest mode there has 86% of its kinetic energy on In and 14% on Ca. In moves furthest.", "The remaining notes are on the crystal's structure and ground state.", "The crystal lies 7 meV per atom above another structure of this formula, one from the Materials Project in space group I4/mmm."]}, "run_times": {"this_property": ["r²SCAN single point, 2 runs (2 atoms): 10 s (4,000 k-points) and 15 s (8,192 k-points) on 4 vCPUs (Intel Xeon).", "r²SCAN single point, 8 runs: from 25 s (4 atoms, 2,000 k-points) to 71 s (8 atoms, 1,000 k-points) on 16 vCPUs (Intel Xeon), summing to 5.2 min.", "phonopy, phonon spectrum and thermal properties from given force constants (2 atoms): 2 s on 4 vCPUs (AMD EPYC).", "phonopy, phonon density of states from given force constants (2 atoms): 2 s on 4 vCPUs (AMD EPYC).", "phonopy, phonon dispersion from given force constants (2 atoms): 2 s on 4 vCPUs (AMD EPYC).", "Together these used 86 vCPU-minutes."]}}